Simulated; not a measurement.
{"formula": "Fe2Pt8In", "space_group": "C2/m", "property": "relaxed structure and formation energy", "method": {"name": "r²SCAN", "program": "our DFT code", "known_error": "On magnetic metals in our tests, it missed measured formation enthalpies by 0.08 eV per atom and volumes by 2% on average. Its competing phases and elements may have used any of our builds. Put on one zero, their energies agreed within 0.13 meV per atom in nine of ten, but about one magnetic run in fifty ended in another state."}, "notes": ["A learned potential took the relaxation's first steps, and DFT finished it. No distortion of lower symmetry was looked for, except any that an order of spins or orbitals brings, so the crystal may be unstable against one.", "The values with spin–orbit coupling rest on a further run, with no atom moved and the spins started along c. All the others leave it out. In our tests on six compounds, our DFT code and VASP differed by 0.01 eV per atom on average in the coupling's effect on the formation energy.", "The hull is built from a list of measured and predicted phases of these elements, in the same method. Most of those were relaxed by a learned potential and then loosely by DFT, which in a few left the potential's cell as it was.", "In our tests the cohesive energies of 22 transition metals missed by 0.4 eV per atom on average, and a compound carries its elements' errors in proportion.", "The states at the Fermi level are averaged over about 0.1 eV.", "A label such as Pt1 counts that element's sites, in the structure's order.", "Our list of phases has no other structure of this formula, so none was compared.", "r²SCAN puts the magnetic metals Cr, Fe and Co too low in energy beside many of their compounds, so one that has been made can seem unstable, most of all where that element is among its competing phases. In our tests, the formation energies of CoSb, Co₂P, Zr₂Co, HfCo₂, FeGe, FeSi and Cr₃Si lay about 0.1 to 0.2 eV per atom above measured ones, but those of Pt's alloys with Cr or Fe (CrPt₃, FePt, FePt₃ and Fe₃Pt) lay about as far below.", "r²SCAN can give a metal moments that are too large, or that the real one lacks, and can choose the wrong order."], "structure": {"cell": {"a": 14.066, "b": 3.961, "c": 6.268, "beta": 106.1}, "sites": [["Fe", "4i", 0.2752, 0, 0.3505], ["Pt", "4i", 0.1008, 0, 0.4647], ["Pt", "4i", 0.1828, 0, 0.9198], ["Pt", "4i", 0.3526, 0, 0.7913], ["Pt", "4i", 0.4523, 0, 0.2782], ["In", "2a", 0, 0, 0]], "relaxed_in": "r²SCAN", "before_relaxation": {"source": "a calculated one from the Alexandria database", "space_group": "C2/m", "cell": {"a": 14.209, "b": 3.97, "c": 6.311, "beta": 105.95}, "sites": [["Fe", "4i", 0.2744, 0, 0.3527], ["Pt", "4i", 0.1003, 0, 0.4633], ["Pt", "4i", 0.1835, 0, 0.9164], ["Pt", "4i", 0.3536, 0, 0.794], ["Pt", "4i", 0.4521, 0, 0.278], ["In", "2a", 0, 0, 0]]}}, "values": {"formation_energy_eV_per_atom": -0.302, "energy_above_hull_meV_per_atom": 55, "cohesive_energy_eV_per_atom": 5.5, "band_gap_eV": 0.0, "states_at_fermi_level_per_eV_per_atom": 0.63, "unenhanced_sommerfeld_coefficient_mJ_per_K2_per_mol_of_atoms": 1.49, "density_g_per_cm3": 17.69, "volume_Å3_per_atom": 15.25, "magnetic_order": "ferromagnetic", "kind_of_order_is_decided_in_this_method": true, "net_moment_μB_per_formula_unit": 8.69, "formation_energy_with_spin_orbit_eV_per_atom": -0.278, "band_gap_with_spin_orbit_eV": 0.0, "states_at_fermi_level_with_spin_orbit_per_eV_per_atom": 0.65, "dimensions_of_bonding": 3, "is_polar": false, "nearest_neighbours_Å": {"Fe–Pt": 2.65, "Pt–In": 2.75}, "neighbours": {"Fe": "10 Pt at 2.65 to 2.77 Å and 2 Fe at 2.95 Å [cuboctahedron]", "Pt1": "3 Fe (2 at 2.68 and 1 at 2.74 Å), 8 Pt at 2.74 to 2.99 Å and 1 In at 2.86 Å [cuboctahedron]", "Pt2": "3 Fe (1 at 2.65 and 2 at 2.77 Å), 8 Pt at 2.72 to 2.82 Å and 1 In at 2.75 Å [cuboctahedron]", "Pt3": "3 Fe (2 at 2.66 and 1 at 2.67 Å), 7 Pt at 2.72 to 2.98 Å and 2 In at 2.90 Å [cuboctahedron]", "Pt4": "1 Fe at 2.65 Å, 9 Pt at 2.73 to 2.98 Å and 2 In at 2.84 Å [cuboctahedron]", "In": "12 Pt at 2.75 to 2.90 Å [cuboctahedron]"}, "shortest_distances_of_other_pairs_Å": {"Fe–In": 3.88, "In–In": 3.96}, "lowest_mixture_of_other_formulas": [{"formula": "FePt3", "space_group": "Pm-3m", "share_of_atoms": 0.727, "formation_energy_eV_per_atom": -0.297, "structure_is_from": "the Materials Project"}, {"formula": "Pt3In2", "space_group": "P6_3/mmc", "share_of_atoms": 0.151, "formation_energy_eV_per_atom": -0.583, "structure_is_from": "the Materials Project"}, {"formula": "Pt3In", "space_group": "Pm-3m", "share_of_atoms": 0.121, "formation_energy_eV_per_atom": -0.433, "structure_is_from": "the Materials Project"}], "energy_above_that_mixture_meV_per_atom": 55}, "notes_on_the_results": {"notes": ["The formation energy is relative to ferromagnetic bcc Fe, fcc Pt and tetragonal In."]}, "run_times": {"relaxation_and_ground_state": ["The learned potential PET-OMat, first guess at the structure, which DFT may not use (11 atoms): 7 s on 4 vCPUs (AMD EPYC).", "Our DFT code, r²SCAN single point, 2 runs (11 atoms): 17 s (315 k-points, light settings) and 18 s (72 k-points, spin-polarised) on 4 vCPUs (AMD EPYC).", "Our DFT code, r²SCAN single point, 21 runs (spin-polarised): from 14 s (11 atoms, 288 k-points, light settings) to 2.4 min (44 atoms, 160 k-points) on 16 vCPUs, summing to 11 min.", "Our DFT code, r²SCAN relaxation, 4 runs (spin-polarised): from 20 s (11 atoms, 240 k-points, 5 steps) to 42 s (11 atoms, 640 k-points, 4 steps) on 16 vCPUs (AMD EPYC), summing to 2.1 min.", "Our DFT code, r²SCAN single point with band energies (11 atoms, 640 k-points, bands at 383 k-points, spin-polarised): 87 s on 16 vCPUs (Intel Xeon).", "Our DFT code, r²SCAN single point with density of states (11 atoms, 135 k-points, 1,080-point k-mesh for the density of states, spin-polarised): 13 s on 16 vCPUs (AMD EPYC).", "Our DFT code, r²SCAN+SOC single point with density of states (11 atoms, 135 k-points, 1,080-point k-mesh for the density of states): 78 s on 16 vCPUs (AMD EPYC).", "Together these used 4.3 vCPU-hours."]}}